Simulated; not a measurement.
{"formula": "PrMn2Ge2", "space_group": "I4/mmm", "property": "magnetic ground state among collinear orders", "method": {"name": "r²SCAN", "program": "our DFT code", "known_error": "On metals of V to Ni other than oxides and halides in our tests, it told rightly whether a magnet has a net moment or is an antiferromagnet in 82 of 96, made strong magnets' net moments 14% too large on average, and gave moments to 13 of 22 that have no magnetic order. Its competing phases and elements may have used one too. Put on one zero, their energies agreed within 0.13 meV per atom in nine of ten, but about one magnetic run in fifty ended in another state."}, "notes": ["The moments are spins alone, and a site's is that within a sphere whose radius is about 0.4 of its atom's shortest bond.", "Pr is calculated as trivalent, with its 4f electrons held in the core, so their moment and levels are left out. Its PAW file is pslibrary's, regenerated with an added f projector that was set by agreement with VASP.", "r²SCAN can give a metal moments that are too large, or that the real one lacks, and can choose the wrong order.", "r²SCAN's large moments on Mn made several metals' volumes over 5% too large in our tests."], "caution": "Some of these results are doubtful; see the notes after them.", "values": {"magnetic_order_without_4f_moments": "antiferromagnetic", "kind_of_order_is_decided_in_this_method": true, "net_moment_without_4f_moments_μB_per_formula_unit": 0.0, "site_moments_without_4f_moments_μB": {"Mn": [3.67, -3.67]}, "list_of_orders": [{"order": "the ground state's order (spins opposed in all of the Mn–Mn pairs at 2.97 Å and half at 5.56 Å)", "energy_meV_per_magnetic_atom": -66}, {"order": "spins opposed in all of the Mn–Mn pairs at 2.97 Å and all at 5.56 Å", "energy_meV_per_magnetic_atom": -53}, {"order": "spins opposed in all of the Mn–Mn pairs at 2.97 Å and none at 5.56 Å", "energy_meV_per_magnetic_atom": -43}, {"order": "spins opposed in half of the Mn–Mn pairs at 2.97 Å and half at 5.56 Å", "energy_meV_per_magnetic_atom": -29}, {"order": "parallel spins", "energy_meV_per_magnetic_atom": 0}]}, "structure": {"cell": {"a": 4.193, "c": 10.96}, "sites": [["Pr", "2a", 0, 0, 0], ["Mn", "4d", 0, 0.5, 0.25], ["Ge", "4e", 0, 0, 0.3812]], "relaxed_in": "r²SCAN", "starting_structure": "a calculated one from the Materials Project"}, "ground_state": {"method": "r²SCAN", "program": "our DFT code", "energy_above_hull_meV_per_atom": 0}, "notes_on_the_results": {"notes": ["By their coarse meshes of k-points, the list's energies can be several meV off.", "Spins are opposed in all of the Mn–Mn pairs at 2.96 Å and in none at 4.19 Å.", "This is the lowest state found from nine collinear starts. The list's distances and energies, per Mn, are from rougher runs with fewer k-points, on the structure relaxed from parallel spins. With the two compared states relaxed and with the full k-points, this state lies 81 meV per Mn below parallel spins. The list leaves out further states, from +4.3 up.", "In its magnetic order, a distortion shifts atoms by up to 0.03 Å, which is averaged out in the structure that is given."]}}